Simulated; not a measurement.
{"series": "Binding of C₂H₄NO₂⁻, to give Cr(III) with n × glycinate, at a net charge of +3 − n", "what_changes": "the number of ligands, n", "about": "These values are gathered from the members' own records, and the series may have further members that aren't given here. A pair of members is compared in the methods that have both. The methods disagree on it if two put it in opposite orders, each by more than any stated margin, and it's otherwise too close to tell if one is within that margin. Signs are counted likewise. A percentage is null where the mean size is within the margin. Agreement between methods doesn't show that they're right.", "quantities": [{"quantity": "log₁₀ K of binding, with 12 outer waters", "methods_and_checks": ["Single points in def2-TZVPD and SMD water, with any CCSD(T) in a local approximation (DLPNO) and near its basis limit, on B3LYP-D4's structures and vibrations of the lowest forms that a learned potential proposed, at 25 °C. Any CCSD(T) has ωB97M-V's outer waters. All methods share their arrangements, which scatter by about 6 kJ/mol a solute, so small differences between members may be chance. Against 553 binding constants that were measured, or follow from measured constants, ωB97M-V's values with 12 outer waters were 2.5 powers of ten off on average (50% of their mean size), with a mean error of +1.8. The other methods' average misses were: PBE0-D3(BJ) 3.3, r²SCAN-D4 2.9, CCSD(T) 2.5 (on 131). Between like-charged cases that differ only in the ion or the ligand, the 2741 changes were off by 67% of their measured mean size, and 92% of the 1754 of a power of ten or more had the right sign. Within one oxidation state, the 2708 changes were off by 67% of their measured mean size, and 92% of the 1736 of a power of ten or more had the right sign. The check of ωB97M-V, whose marks were 2 powers of ten, 50% and 85%, was missed."], "members": [{"member": "n = 1", "note": "[Cr(H₂O)₆]³⁺ + C₂H₄NO₂⁻ ⇌ [Cr(C₂H₄NO₂)(H₂O)₄]²⁺ + 2 H₂O.", "ωB97M-V": 10.9, "PBE0-D3(BJ)": 11.8, "r²SCAN-D4": 10.0}, {"member": "n = 2", "note": "[Cr(C₂H₄NO₂)(H₂O)₄]²⁺ + C₂H₄NO₂⁻ ⇌ [Cr(C₂H₄NO₂)₂(H₂O)₂]⁺ + 2 H₂O.", "ωB97M-V": 8.5, "PBE0-D3(BJ)": 9.7, "r²SCAN-D4": 8.2}], "agreement": {"margin": 0.5, "all methods": {"on_each_member's_sign": {"agree": 2, "disagree": 0}, "on_each_pair's_order": {"agree": 1, "disagree": 0}}, "PBE0-D3(BJ) against ωB97M-V": {"on_each_member's_sign": {"agree": 2, "disagree": 0}, "on_each_pair's_order": {"agree": 1, "disagree": 0}, "mean_difference": 1.05, "mean_absolute_difference_as_percent_of_the_mean_size": 10.8, "mean_absolute_difference_in_changes_between_members_as_percent_of_their_mean_size": 12.5}, "r²SCAN-D4 against ωB97M-V": {"on_each_member's_sign": {"agree": 2, "disagree": 0}, "on_each_pair's_order": {"agree": 1, "disagree": 0}, "mean_difference": -0.6, "mean_absolute_difference_as_percent_of_the_mean_size": 6.2, "mean_absolute_difference_in_changes_between_members_as_percent_of_their_mean_size": 25.0}}}, {"quantity": "log₁₀ K of binding, with no outer waters", "methods_and_checks": ["Single points in def2-TZVPD and SMD water, with any CCSD(T) in a local approximation (DLPNO) and near its basis limit, on B3LYP-D4's structures and vibrations of the lowest forms that a learned potential proposed, at 25 °C. Each species' form was chosen by ωB97M-V, allowing for outer waters, and so needn't be its lowest without them, or in another method. Against 553 binding constants that were measured, or follow from measured constants, ωB97M-V's values with no outer waters were 9.3 powers of ten off on average (185% of their mean size), with a mean error of +9.3. The other methods' average misses were: PBE0-D3(BJ) 10.0, r²SCAN-D4 10.1, LC-ωPBE-D3(BJ) 10.4, CCSD(T) 9.1 (on 188). Between like-charged cases that differ only in the ion or the ligand, the 2741 changes were off by 121% of their measured mean size, and 93% of the 1754 of a power of ten or more had the right sign. Within one oxidation state, the 2708 changes were off by 120% of their measured mean size, and 93% of the 1736 of a power of ten or more had the right sign. The check of ωB97M-V, whose marks were 2 powers of ten, 50% and 85%, was missed."], "members": [{"member": "n = 1", "note": "[Cr(H₂O)₆]³⁺ + C₂H₄NO₂⁻ ⇌ [Cr(C₂H₄NO₂)(H₂O)₄]²⁺ + 2 H₂O.", "ωB97M-V": 23.0, "PBE0-D3(BJ)": 24.3, "r²SCAN-D4": 24.0, "LC-ωPBE-D3(BJ)": 24.8}, {"member": "n = 2", "note": "[Cr(C₂H₄NO₂)(H₂O)₄]²⁺ + C₂H₄NO₂⁻ ⇌ [Cr(C₂H₄NO₂)₂(H₂O)₂]⁺ + 2 H₂O.", "ωB97M-V": 19.3, "PBE0-D3(BJ)": 20.2, "r²SCAN-D4": 19.7, "LC-ωPBE-D3(BJ)": 20.9}], "agreement": {"margin": 0.5, "all methods": {"on_each_member's_sign": {"agree": 2, "disagree": 0}, "on_each_pair's_order": {"agree": 1, "disagree": 0}}, "PBE0-D3(BJ) against ωB97M-V": {"on_each_member's_sign": {"agree": 2, "disagree": 0}, "on_each_pair's_order": {"agree": 1, "disagree": 0}, "mean_difference": 1.1, "mean_absolute_difference_as_percent_of_the_mean_size": 5.2, "mean_absolute_difference_in_changes_between_members_as_percent_of_their_mean_size": 10.8}, "r²SCAN-D4 against ωB97M-V": {"on_each_member's_sign": {"agree": 2, "disagree": 0}, "on_each_pair's_order": {"agree": 1, "disagree": 0}, "mean_difference": 0.7, "mean_absolute_difference_as_percent_of_the_mean_size": 3.3, "mean_absolute_difference_in_changes_between_members_as_percent_of_their_mean_size": 16.2}, "LC-ωPBE-D3(BJ) against ωB97M-V": {"on_each_member's_sign": {"agree": 2, "disagree": 0}, "on_each_pair's_order": {"agree": 1, "disagree": 0}, "mean_difference": 1.7, "mean_absolute_difference_as_percent_of_the_mean_size": 8.0, "mean_absolute_difference_in_changes_between_members_as_percent_of_their_mean_size": 5.4}}}, {"quantity": "the product's shortest bond from the centre to that ligand, in Å", "methods_and_checks": ["B3LYP-D4 in C-PCM water, with no outer waters. Each species' form was chosen by ωB97M-V, allowing for outer waters, and so needn't be its lowest without them, or in another method."], "members": [{"member": "n = 1", "note": "In [Cr(C₂H₄NO₂)(H₂O)₄]²⁺.", "B3LYP-D4": 1.916}, {"member": "n = 2", "note": "In [Cr(C₂H₄NO₂)₂(H₂O)₂]⁺.", "B3LYP-D4": 1.935}]}]}